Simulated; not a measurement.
{"formula": "Ca2Ir3", "space_group": "Immm", "property": "magnetic ordering temperature, exchange couplings and magnons", "method": {"name": "r²SCAN linear response, with a classical Monte Carlo", "program": "The DFT code and UppASD 6.0.2"}, "notes": ["The spins are turned slightly, with all the electrons free to relax, and the energy is mapped on E = −Σ J e·e over pairs of unit vectors, so a positive J favours parallel spins.", "The Curie–Weiss temperature is much rougher than an ordering temperature, and can have the wrong sign where couplings compete.", "A coupling's neighbours are the number of such pairs that an atom of its first site has, on average.", "An element's sites are numbered as they come in the structure.", "The values leave out spin–orbit coupling.", "The remaining notes are on the crystal's structure and ground state.", "The magnetic orders were compared without spin–orbit coupling, which is strong on Ir, and can change which is lowest.", "r²SCAN can give a metal moments that are too large, or that the real one lacks, and can choose the wrong order."], "caution": "Some of these results are doubtful; see the notes after them.", "values": {"neel_temperature_K": 325, "mean_field_temperature_K": 528, "curie_weiss_temperature_K": 478, "model_keeps_the_order": true, "magnon_bandwidth_meV": 1010, "fastest_magnon_speed_km_per_s": 39, "slowest_magnon_speed_km_per_s": 17, "mean_spins_with_what_they_induce_μB": {"Ir1": 0.53, "Ir2": 0.46}, "chief_couplings": [{"pair": "Ir2–Ir2", "distance_Å": 2.44, "neighbours": 1, "spins": "parallel", "J_meV": 56.8}, {"pair": "Ir2–Ir2", "distance_Å": 2.73, "neighbours": 1, "spins": "parallel", "J_meV": 5.5}, {"pair": "Ir2–Ir2", "distance_Å": 5.03, "neighbours": 2, "spins": "parallel", "J_meV": 1.4}, {"pair": "Ir2–Ir2", "distance_Å": 5.03, "neighbours": 4, "spins": "opposed", "J_meV": -0.4}, {"pair": "Ir2–Ir2", "distance_Å": 5.17, "neighbours": 2, "spins": "parallel", "J_meV": 4.4}, {"pair": "Ir2–Ir2", "distance_Å": 5.17, "neighbours": 2, "spins": "parallel", "J_meV": 3.2}, {"pair": "Ir1–Ir2", "distance_Å": 2.59, "neighbours": 4, "spins": "parallel", "J_meV": 26.8}, {"pair": "Ir1–Ir2", "distance_Å": 4.4, "neighbours": 4, "spins": "parallel", "J_meV": 1.9}, {"pair": "Ir1–Ir1", "distance_Å": 5.17, "neighbours": 2, "spins": "parallel", "J_meV": 3.4}]}, "structure": {"cell": {"a": 4.396, "b": 5.171, "c": 9.036}, "sites": [["Ca", "4i", 0, 0, 0.3012], ["Ir", "2b", 0, 0.5, 0.5], ["Ir", "4g", 0, 0.2637, 0]], "relaxed_in": "r²SCAN", "starting_structure": "a calculated one from the Alexandria database"}, "ground_state": {"method": "r²SCAN", "program": "dft", "energy_above_hull_meV_per_atom": 54, "magnetic_order": "antiferromagnetic"}, "notes_on_the_results": {"notes": ["In this calculation it is a metal.", "All of one atom's couplings add up to: Ir1 +128, Ir2 +141 meV. In such a sum each counts as positive where it favours this order. The model fades them out between 12 and 24 Å, and each sum is of the faded ones, though the chief couplings are given whole. In the model, parallel spins lie 5.6 meV per spin above this order, with the structure held.", "In the model this order is stable against every small turn, so no spiral, canting or other order lies lower.", "In one direction its order has next to no stiffness, since its layers or chains are hardly coupled or since couplings cancel, and a lone layer or chain of such spins never quite orders. So the Monte Carlo's figure is only an estimate: the temperature at which the order spreads across the finite sample that was simulated, or across one of its layers. Whether and where the real crystal orders would depend on its anisotropy and on quantum fluctuations, which are left out.", "The magnons are from linear spin-wave theory without anisotropy. The higher magnons would be broadened by the electrons' spin flips. The model holds these small moments at a fixed size, so its magnons may be far off.", "The response is on a k-mesh of 432 points, with a smearing of 0.1 eV.", "Moments this small change their size as they turn, which the model leaves out, so the temperatures may be wrong by a factor of two or more.", "A metal's distant couplings converge slowly. In our test on 142 metals of up to 16 atoms, by the force theorem, a k-mesh 1.5 times as fine, with the couplings faded out by 36 Å, changed the mean-field temperature by a median 1%. It changed those stiffnesses and magnon speeds that we would give as values by a median 3%, and one in ten by over 14%, and it reversed the order's stability against small turns in 9 of the metals."]}, "run_times": {"this_property": ["r²SCAN single point (10 atoms, 72 k-points, spin-polarised, light settings): 10 s on 4 vCPUs (Intel Xeon).", "r²SCAN single point with exchange couplings (10 atoms, 432 k-points, spin-polarised): 7.4 min on 16 vCPUs (Intel Xeon).", "UppASD, classical Heisenberg Monte Carlo temperature scan with the model's ground state and spin waves (6 spins and 5,054 couplings per cell, supercells of some thousands of spins): 11 min on 4 vCPUs (AMD EPYC).", "Together these used 2.7 vCPU-hours."]}}